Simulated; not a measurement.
{"formula": "ScFe6Sn6", "space_group": "P6/mmm", "property": "shifts of the vibrations at Γ with pressure", "method": {"name": "harmonic modes at Γ, from force constants by displacements in r²SCAN, in cells with 2% less and more volume, with the shape and atoms relaxed, in the same magnetic order", "program": "The DFT code, with our own scripts for the modes and their slopes", "known_error": "In our only test on a metal, Sb, the slope was nearly twice the measured one, while in 14 insulators without moments, half of 62 measured slopes, all under 10 cm⁻¹ per GPa, were met within 0.4."}, "notes": ["A Grüneisen parameter is −d ln ν/d ln V, and a slope is that times the frequency over the bulk modulus, both at zero pressure and 0 K.", "In our tests, two codes' Grüneisen parameters differed by up to 0.15 for lines above 170 cm⁻¹, and mostly by up to 0.4 for those from 90 to 150, and none under 90 was compared. For a line near 90 cm⁻¹ that pressure softens fast, they were −5.9 and −4.4.", "In our tests on 20 non-magnetic metals in r²SCAN, 1.5 times the k-points along each axis changed the highest line's Grüneisen parameter by 3% or less in 18, and by 10 and 14% in the other two.", "The k-points can move a metal's low modes far: in our tests a denser mesh raised one by half in one metal, and made a large imaginary one real in another.", "The values leave out spin–orbit coupling.", "The remaining notes are on the crystal's structure and ground state.", "r²SCAN puts the magnetic metals Cr, Fe and Co too low in energy beside many of their compounds, so one that has been made can seem unstable, most of all where that element is among its competing phases. r²SCAN puts grey tin, the reference for Sn, about 0.1 eV per atom too far below white tin, the metal (against the real difference in Mehl et al., arXiv:2010.07168). So a metal's formation energy can be about 0.1 eV too high for each Sn atom, as our fit to measured intermetallics also finds, with a wide scatter. That changes its energy above the hull only where elemental Sn is a competing phase.", "r²SCAN can give a metal moments that are too large, or that the real one lacks, and can choose the wrong order."], "caution": "Some of these results are doubtful; see the notes after them.", "values": {"highest_mode_slope_cm-1_per_GPa": 4.4, "highest_mode_gruneisen_parameter": 1.83, "least_gruneisen_parameter_of_modes_from_50_cm-1": 1.13, "modes": [{"frequency_cm-1": 68, "symmetry": "E1u", "allowed_in": "infrared", "gruneisen_parameter": 2.0, "slope_cm-1_per_GPa": 1.3, "kinetic_energy_and_motion": "Sn 79%"}, {"frequency_cm-1": 81, "symmetry": "A2u", "allowed_in": "infrared", "gruneisen_parameter": 2.2, "slope_cm-1_per_GPa": 1.7, "kinetic_energy_and_motion": "Sn 68%, Sc 21%"}, {"frequency_cm-1": 86, "symmetry": "E1g", "allowed_in": "Raman", "gruneisen_parameter": 1.2, "slope_cm-1_per_GPa": 0.9, "kinetic_energy_and_motion": "Sn 61%, Fe 39%"}, {"frequency_cm-1": 102, "symmetry": "E1u", "allowed_in": "infrared", "gruneisen_parameter": 1.8, "slope_cm-1_per_GPa": 1.7, "kinetic_energy_and_motion": "Sn 83%, Fe 17%"}, {"frequency_cm-1": 115, "symmetry": "B1g", "allowed_in": "neither Raman nor infrared", "gruneisen_parameter": 2.7, "slope_cm-1_per_GPa": 2.9, "kinetic_energy_and_motion": "Sn 60%, Fe 40%"}, {"frequency_cm-1": 132, "symmetry": "E2g", "allowed_in": "Raman", "gruneisen_parameter": 1.8, "slope_cm-1_per_GPa": 2.2, "kinetic_energy_and_motion": "Sn 89%"}, {"frequency_cm-1": 150, "symmetry": "A1g", "allowed_in": "Raman", "gruneisen_parameter": 2.0, "slope_cm-1_per_GPa": 2.8, "kinetic_energy_and_motion": "Sn 99%"}, {"frequency_cm-1": 151, "symmetry": "E1g", "allowed_in": "Raman", "gruneisen_parameter": 2.2, "slope_cm-1_per_GPa": 3.1, "kinetic_energy_and_motion": "Fe 88%"}, {"frequency_cm-1": 152, "symmetry": "E2g", "allowed_in": "Raman", "gruneisen_parameter": 1.8, "slope_cm-1_per_GPa": 2.6, "kinetic_energy_and_motion": "Sn 99%"}, {"frequency_cm-1": 155, "symmetry": "B1g", "allowed_in": "neither Raman nor infrared", "gruneisen_parameter": 1.9, "slope_cm-1_per_GPa": 2.7, "kinetic_energy_and_motion": "Sn 99%"}, {"frequency_cm-1": 161, "symmetry": "E1u", "allowed_in": "infrared", "gruneisen_parameter": 2.0, "slope_cm-1_per_GPa": 3.1, "kinetic_energy_and_motion": "Fe 73%, Sn 25%"}, {"frequency_cm-1": 167, "symmetry": "A2u", "allowed_in": "infrared", "gruneisen_parameter": 1.9, "slope_cm-1_per_GPa": 3.1, "kinetic_energy_and_motion": "Sn 92%"}, {"frequency_cm-1": 189, "symmetry": "A2u", "allowed_in": "infrared", "gruneisen_parameter": 2.26, "slope_cm-1_per_GPa": 4.0, "kinetic_energy_and_motion": "Sc 67%, Sn 33%"}, {"frequency_cm-1": 193, "symmetry": "B2u", "allowed_in": "neither Raman nor infrared", "gruneisen_parameter": 3.45, "slope_cm-1_per_GPa": 6.3, "kinetic_energy_and_motion": "Fe 100%"}, {"frequency_cm-1": 195, "symmetry": "B2g", "allowed_in": "neither Raman nor infrared", "gruneisen_parameter": 1.14, "slope_cm-1_per_GPa": 2.1, "kinetic_energy_and_motion": "Fe 100%"}, {"frequency_cm-1": 197, "symmetry": "E1u", "allowed_in": "infrared", "gruneisen_parameter": 1.92, "slope_cm-1_per_GPa": 3.6, "kinetic_energy_and_motion": "Sc 79%, Sn 20%"}, {"frequency_cm-1": 204, "symmetry": "B1u", "allowed_in": "neither Raman nor infrared", "gruneisen_parameter": 1.13, "slope_cm-1_per_GPa": 2.2, "kinetic_energy_and_motion": "Fe 100%"}, {"frequency_cm-1": 207, "symmetry": "A1g", "allowed_in": "Raman", "gruneisen_parameter": 1.86, "slope_cm-1_per_GPa": 3.6, "kinetic_energy_and_motion": "Fe 99%"}, {"frequency_cm-1": 208, "symmetry": "E1g", "allowed_in": "Raman", "gruneisen_parameter": 2.1, "slope_cm-1_per_GPa": 4.1, "kinetic_energy_and_motion": "Fe 73%, Sn 27%"}, {"frequency_cm-1": 209, "symmetry": "E1u", "allowed_in": "infrared", "gruneisen_parameter": 2.24, "slope_cm-1_per_GPa": 4.4, "kinetic_energy_and_motion": "Fe 71%, Sn 29%"}, {"frequency_cm-1": 221, "symmetry": "E2u", "allowed_in": "neither Raman nor infrared", "gruneisen_parameter": 1.68, "slope_cm-1_per_GPa": 3.5, "kinetic_energy_and_motion": "Fe 100%"}, {"frequency_cm-1": 232, "symmetry": "B1g", "allowed_in": "neither Raman nor infrared", "gruneisen_parameter": 2.58, "slope_cm-1_per_GPa": 5.7, "kinetic_energy_and_motion": "Fe 59%, Sn 41%"}, {"frequency_cm-1": 250, "symmetry": "E2g", "allowed_in": "Raman", "gruneisen_parameter": 1.59, "slope_cm-1_per_GPa": 3.8, "kinetic_energy_and_motion": "Fe 88%"}, {"frequency_cm-1": 255, "symmetry": "A2u", "allowed_in": "infrared", "gruneisen_parameter": 1.83, "slope_cm-1_per_GPa": 4.4, "kinetic_energy_and_motion": "Fe 58%, Sn 42%"}], "bulk_modulus_GPa": 106, "percent_change_of_axes_for_1_percent_of_volume": {"a": 0.35, "c": 0.3}}, "structure": {"cell": {"a": 5.367, "c": 8.91}, "sites": [["Sc", "1a", 0, 0, 0], ["Fe", "6i", 0.5, 0, 0.2467], ["Sn", "2c", "1/3", "2/3", 0], ["Sn", "2d", "1/3", "2/3", 0.5], ["Sn", "2e", 0, 0, 0.3311]], "relaxed_in": "r²SCAN", "starting_structure": "a calculated one from the Materials Project"}, "ground_state": {"method": "r²SCAN", "program": "dft", "energy_above_hull_meV_per_atom": 51, "magnetic_order": "antiferromagnetic"}, "notes_on_the_results": {"notes": ["If it's really a metal, free electrons largely hide the infrared lines.", "A separate calculation of its harmonic spectrum, by frozen waves, found no imaginary mode at its own wavevectors."]}, "run_times": {"this_property": ["r²SCAN relaxation in a fixed cell, 5 runs (13 atoms, 486 k-points, spin-polarised): from 32 s (1 step) to 58 s (3 steps) on 16 vCPUs (AMD EPYC), summing to 3.8 min.", "r²SCAN finite-difference Γ-point phonons with their ground state, 3 runs (13 atoms, 486 k-points, spin-polarised): 19 to 23 min each on 16 vCPUs (AMD EPYC), summing to 62 min.", "Together these used 18 vCPU-hours."]}}